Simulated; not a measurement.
{"formula": "Ca6SbO8", "space_group": "Fm-3m", "property": "plasma frequency and Fermi velocity", "method": {"name": "r²SCAN", "program": "The DFT code and BoltzTraP2 26.3.1", "known_error": "In our tests on 28 metals, its plasma frequencies missed the measured ones by 13% in the median and were mostly too high, most of all in the magnets Fe and FeSn, at 1.7 and 2.6 times the measured."}, "notes": ["BoltzTraP2 interpolated the bands from 45 irreducible k-points. The sums over the Fermi surface are at 300 K, without spin–orbit coupling. The plasma frequency is Drude's, unscreened. All electrons are taken to have one mean free path λ, which isn't calculated. Correlations that make electrons heavier are left out."], "caution": "The crystal's structure or ground state is in some doubt; see the notes after the results.", "structure": {"cell": {"a": 9.575}, "sites": [["Ca", "24d", 0, 0.25, 0.25], ["Sb", "4a", 0, 0, 0], ["O", "8c", 0.25, 0.25, 0.25], ["O", "24e", 0.223, 0, 0]], "relaxed_in": "r²SCAN", "starting_structure": "a calculated one from the Alexandria database"}, "values": {"plasma_frequency_eV": 1.87, "rms_fermi_velocity_1e5_m_per_s": 3.42, "resistivity_times_mean_free_path_1e-16_ohm_m2": 49.9}, "ground_state": {"method": "r²SCAN", "program": "dft", "energy_above_hull_meV_per_atom": 83, "magnetic_order": "none"}, "notes_on_the_results": {"notes": ["On their own k-mesh, these sums have 0.17 states per eV and atom at the Fermi level.", "The remaining notes are on the crystal's structure and ground state.", "The ground state's Fermi level lies about 1.2 eV above a gap of about 2.7 eV, with 1 electron between them for every 15 atoms, and about 0.3 eV below a gap of about 0.9 eV, with 1 hole between them for every 15 atoms.", "By the formula's charges, its Sb has a partly filled s shell, so in the real crystal those ions may split into two valences and open a gap. In our tests BaBiO₃, SrBiO₃ and BiO₂ were metals with one Bi site, but had gaps in lower forms with two."]}, "run_times": {"this_property": ["r²SCAN single point with band energies, 2 runs (15 atoms, 6×6×6 k-mesh): 14 s (bands at 20 k-points) and 18 s (bands at 45 k-points) on 4 vCPUs (AMD EPYC).", "r²SCAN single point with band energies (15 atoms, 6×6×6 k-mesh, bands at 320 k-points): 19 s on 16 vCPUs (AMD EPYC).", "BoltzTraP2, band interpolation and Boltzmann transport, 2 runs (15 atoms, 1 band): 2 s (20 irreducible k-points) and 2 s (45 irreducible k-points) on 4 vCPUs (AMD EPYC).", "Together these used 7.5 vCPU-minutes."]}}